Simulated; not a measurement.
{"formula": "Zr2TiTe6", "space_group": "C2/m", "property": "surface energy and work function", "of": {"face": "(2 0 -1)", "termination": "3 Te, with Zr2Ti at 1.75 Å beneath it as cut"}, "method": {"name": "r²SCAN+rVV10 on a slab", "program": "dft", "known_error": "In our r²SCAN tests, work functions were 0.2 eV too low on average and up to 0.7 (37 faces of 16 crystals), and five elements' mean surface energies within 21% of measurement; compounds' are untested."}, "notes": ["The surface stress is rough: in our test on one face of a metal, it went from 0.8 to 1.9 N/m with the mesh and the thickness.", "Layers, chains or molecules can stay where the learned potential left them, with forces under the limit, so the outer atoms' moves are unsure.", "The cut breaks no bond between nearest neighbours.", "The slab is bare and stoichiometric. A learned potential (PET-OMat) chose its cut and starting positions, from which r²SCAN+rVV10 relaxed it. A reconstruction may have been missed, and no other thickness was tried.", "The values leave out spin–orbit coupling."], "values": {"surface_energy_J_per_m2": 0.18, "cleavage_energy_meV_per_A2": 22.5, "work_function_eV": 5.05, "tensile_surface_stress_averaged_over_directions_N_per_m": 0.0, "outer_atoms_move_out_from_slab_middle_A": {"Te": 0.02}}, "structure": {"cell": {"a": 15.026, "b": 3.92, "c": 9.538, "beta": 107.63}, "sites": [["Zr", "4i", 0.3342, 0, 0.6692], ["Ti", "2a", 0, 0, 0], ["Te", "4i", 0.0203, 0, 0.3015], ["Te", "4i", 0.3116, 0, 0.3554], ["Te", "4i", 0.3638, 0, 0.9816]], "relaxed_in": "r²SCAN+rVV10", "starting_structure": "a calculated one from the Alexandria database", "slab": {"atoms": 18, "thickness_A": 13.4, "surface_cell": {"a": 3.92, "b": 10.39, "gamma": 79.1}}}, "ground_state": {"method": "r²SCAN+rVV10", "program": "dft", "energy_above_hull_meV_per_atom": 12, "magnetic_order": "none"}, "run_times": {"this_property": ["The learned potential PET-OMat, first guess at the structure, which DFT may not use (9 atoms): 8 s on 4 vCPUs (AMD EPYC).", "The learned potential PET-OMat, screening and relaxations of candidate slabs, 3 runs (at most 112 atoms): from 90 s (1 face) to 4.2 min (15 faces) on 16 vCPUs (AMD EPYC), summing to 7.7 min.", "r²SCAN+rVV10 relaxation in a fixed cell, 5 runs (cell with vacuum): from 26 s (18 atoms, 40 k-points, 4 steps) to 2.6 min (27 atoms, 20 k-points, 6 steps) on 16 vCPUs, summing to 9.0 min.", "r²SCAN+rVV10 single point, 8 runs: from 36 s (27 atoms, 56 k-points, cell with vacuum) to 2.0 min (27 atoms, 42 k-points, cell with vacuum) on 16 vCPUs, summing to 7.7 min.", "Together these used 6.5 vCPU-hours.", "These runs were for 5 cuts of its faces together."]}}